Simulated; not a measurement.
{"formula": "Co2CrGa", "space_group": "P4/mmm", "property": "magnetic ordering temperature, exchange couplings and magnons", "method": {"name": "r²SCAN linear response, with a classical Monte Carlo", "program": "The DFT code and UppASD 6.0.2"}, "notes": ["These values belong to the calculated collinear order, which may well not be the real one, and another order would have others.", "The spins are turned slightly, with all the electrons free to relax, and the energy is mapped on E = −Σ J e·e over pairs of unit vectors, so a positive J favours parallel spins.", "The Curie–Weiss temperature is much rougher than an ordering temperature, and can have the wrong sign where couplings compete.", "A coupling's neighbours are the number of such pairs that an atom of its first site has, on average.", "The remaining notes are on the crystal's structure and ground state.", "r²SCAN puts the magnetic metals Cr, Fe and Co too low in energy beside many of their compounds, so one that has been made can seem unstable, most of all where that element is among its competing phases.", "r²SCAN can give a metal moments that are too large, or that the real one lacks, and can choose the wrong order."], "caution": "Some of these results are doubtful; see the notes after them.", "structure": {"cell": {"a": 2.858, "c": 5.632}, "sites": [["Co", "2g", 0, 0, 0.2424], ["Cr", "1c", 0.5, 0.5, 0], ["Ga", "1d", 0.5, 0.5, 0.5]], "relaxed_in": "r²SCAN", "starting_structure": "a calculated one from the Alexandria database"}, "values": {"curie_temperature_K": 227, "mean_field_temperature_K": 397, "curie_weiss_temperature_K": 346, "model_keeps_the_order": true, "magnon_bandwidth_meV": 478, "spin_wave_stiffness_meV_Å2": 152, "exchange_stiffness_pJ_per_m": 4.5, "mean_spins_with_what_they_induce_μB": {"Co": 0.89, "Cr": 1.63}, "chief_couplings": [{"pair": "Co–Cr", "distance_Å": 2.44, "neighbours": 4, "J_meV": 16.6}, {"pair": "Co–Cr", "distance_Å": 4.72, "neighbours": 12, "J_meV": -0.7}, {"pair": "Co–Co", "distance_Å": 2.73, "neighbours": 1, "J_meV": -6.7}, {"pair": "Co–Co", "distance_Å": 2.86, "neighbours": 4, "J_meV": 4.5}, {"pair": "Co–Co", "distance_Å": 2.9, "neighbours": 1, "J_meV": 46.9}, {"pair": "Co–Co", "distance_Å": 3.95, "neighbours": 4, "J_meV": 1.2}, {"pair": "Co–Co", "distance_Å": 4.04, "neighbours": 4, "J_meV": -4.7}, {"pair": "Co–Co", "distance_Å": 4.07, "neighbours": 4, "J_meV": -5.6}, {"pair": "Cr–Cr", "distance_Å": 2.86, "neighbours": 4, "J_meV": 1.4}, {"pair": "Cr–Cr", "distance_Å": 5.72, "neighbours": 4, "J_meV": -4.2}]}, "measured": ["Measured on Co2CrGa (L2_1, Fm-3m): Curie temperature 495 K."], "ground_state": {"method": "r²SCAN", "program": "dft", "energy_above_hull_meV_per_atom": 69, "magnetic_order": "ferromagnetic"}, "notes_on_the_results": {"notes": ["In this calculation it is a metal.", "All of one atom's couplings add up to: Co +99.5, Cr +109 meV. The model fades them out between 12 and 24 Å, and each sum is of the faded ones, though the chief couplings are given whole.", "In the model this order is stable against every small turn, so no spiral, canting or other order lies lower.", "Pairs with the small moments of Co carry 93% of the couplings. Such moments change their size as they turn, which the model leaves out, so the temperatures are rough. Couplings that oppose this order cancel 44% of those that favour it. The Monte Carlo's figure is sensitive to errors in that share.", "The magnons are from linear spin-wave theory without anisotropy. Their stiffness is the geometric mean of three principal values that run from 110 to 320 meV Å². The higher magnons would be broadened by the electrons' spin flips.", "The response is on a k-mesh of 1,728 points, with a smearing of 0.1 eV.", "A metal's distant couplings converge slowly. In our test on 142 metals of up to 16 atoms, by the force theorem, a k-mesh 1.5 times as fine, with the couplings faded out by 36 Å, changed the mean-field temperature by a median 1%. It changed those stiffnesses and magnon speeds that we would give as values by a median 3%, and one in ten by over 14%, and it reversed the order's stability against small turns in 9 of the metals.", "The remaining notes are on the crystal's structure and ground state.", "The crystal's relaxation moved far from the starting structure.", "Another structure of this formula, a measured one (COD 1524165) in space group Fm-3m, lies 34 meV per atom below the crystal."]}, "run_times": {"this_property": ["r²SCAN single point (4 atoms, 294 k-points, spin-polarised, light settings): 5 s on 4 vCPUs (Intel Xeon).", "r²SCAN single point with exchange couplings (4 atoms, 1,728 k-points, spin-polarised): 13 min on 4 vCPUs (Intel Xeon).", "UppASD, classical Heisenberg Monte Carlo temperature scan with the model's ground state and spin waves (3 spins and 5,662 couplings per cell, supercells of some thousands of spins): 12 min on 4 vCPUs (Intel Xeon).", "Together these used 1.7 vCPU-hours."]}}